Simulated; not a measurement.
{"formula": "EuCoOS", "space_group": "P6_3mc", "property": "phonon spectrum", "method": {"name": "harmonic phonons by finite displacements in r²SCAN", "program": "The DFT code for the forces and phonopy 4.13 for the interpolation, with our own scripts for the force constants and sums", "known_error": "In our tests on crystals that r²SCAN makes magnetic metals, the highest optical frequency at Γ, without any longitudinal shift, was typically 4% from the measured one and at worst 19% (12 crystals), but it gave a stable ferromagnet (hcp Co) a large imaginary mode in two programs."}, "notes": ["The force constants are from frozen waves at 4 distinct wavevectors, on a superlattice that is at least 7 Å across.", "The electrons are smeared by 0.15 eV, which weakens any anomaly that comes from the Fermi surface.", "On a superlattice under 10 Å across the displacements may be off by 5% or more, since it has few of the long waves on which they rest.", "The sums over the modes are given whether or not the crystal survives to each temperature, and leave out anharmonicity, thermal expansion, the electrons' part and the spins' part.", "The forces are those of its calculated ferrimagnetic order at 0 K.", "The k-points can move a metal's low modes far: in our tests a denser mesh raised one by half in one metal, and made a large imaginary one real in another.", "An instability that the Fermi surface causes between the calculated wavevectors could be missed, as could a weak one to a uniform strain.", "The Debye temperature is that of a Debye spectrum with the same mean frequency, and can lie far from the usual one, which rests on the sound waves.", "The dispersion's lines are in the reciprocal axes of the conventional cell, and run from Γ up to the wave that doubles the primitive cell. A point with * is interpolated, which is least sure for the lowest branches, and can make a real mode imaginary. On a superlattice under 10 Å across, a low mode with * can be off by half or more, as one was in our test of HfVGe.", "The remaining notes are on the crystal's structure and ground state.", "r²SCAN can make the volume of a compound of divalent Eu 5% too small.", "r²SCAN can give a metal moments that are too large, or that the real one lacks, and can choose the wrong order."], "caution": "Some of these results are doubtful; see the notes after them.", "structure": {"cell": {"a": 3.851, "c": 10.724}, "sites": [["Eu", "2b", "1/3", "2/3", 0], ["Co", "2a", 0, 0, 0.2405], ["O", "2a", 0, 0, 0.0652], ["S", "2b", "1/3", "2/3", 0.3079]], "relaxed_in": "r²SCAN", "starting_structure": "a calculated one from the Open Quantum Materials Database"}, "values": {"has_imaginary_modes": false, "highest_frequency_cm-1": 525, "optical_frequencies_at_gamma_cm-1": [63, 63, 84, 89, 89, 105, 105, 145, 145, 251, 254, 289, 289, 291, 291, 358, 358, 359, 359, 515, 525], "frequencies_at_zone_boundary_cm-1": {"A": [40, 40, 40, 40, 59, 59, 100, 100, 100, 100, 146, 146, 253, 253, 290, 290, 290, 290, 358, 358, 358, 358, 522, 522], "M": [67, 70, 79, 86, 119, 122, 127, 128, 158, 162, 180, 183, 229, 232, 285, 286, 308, 310, 346, 347, 379, 379, 504, 510], "L": [69, 69, 82, 82, 124, 124, 124, 124, 161, 161, 181, 181, 231, 231, 286, 286, 309, 309, 346, 346, 379, 379, 507, 507]}, "dispersion_cm-1": {"(ζ, 0, 0)": {"ζ = 0": [0, 0, 0, 63, 63, 84, 89, 89, 105, 105, 145, 145, 251, 254, 289, 289, 291, 291, 358, 358, 359, 359, 515, 525], "ζ = 1/8*": [31, 32, 61, 68, 70, 77, 94, 108, 113, 115, 145, 150, 247, 251, 288, 290, 291, 293, 356, 357, 361, 362, 513, 523], "ζ = 1/4*": [57, 58, 66, 76, 97, 104, 106, 115, 136, 141, 151, 163, 239, 244, 287, 289, 298, 300, 352, 353, 368, 370, 509, 517], "ζ = 3/8*": [63, 72, 74, 83, 112, 118, 122, 123, 155, 158, 169, 177, 232, 236, 286, 287, 305, 307, 347, 349, 376, 376, 505, 512], "ζ = 1/2": [67, 70, 79, 86, 119, 122, 127, 128, 158, 162, 180, 183, 229, 232, 285, 286, 308, 310, 346, 347, 379, 379, 504, 510]}, "(ζ, ζ, 0)": {"ζ = 0": [0, 0, 0, 63, 63, 84, 89, 89, 105, 105, 145, 145, 251, 254, 289, 289, 291, 291, 358, 358, 359, 359, 515, 525], "ζ = 1/6*": [62, 64, 72, 85, 99, 108, 116, 122, 141, 146, 154, 166, 236, 240, 288, 290, 299, 300, 352, 354, 369, 370, 508, 516], "ζ = 1/4*": [62, 72, 100, 105, 112, 118, 139, 140, 153, 157, 170, 175, 228, 231, 291, 293, 302, 303, 354, 356, 371, 371, 504, 510], "ζ = 1/3*": [67, 67, 108, 118, 122, 122, 149, 149, 155, 155, 174, 176, 226, 226, 295, 297, 301, 301, 362, 362, 366, 366, 502, 508], "ζ = 1/2": [67, 70, 79, 86, 119, 122, 127, 128, 158, 162, 180, 183, 229, 232, 285, 286, 308, 310, 346, 347, 379, 379, 504, 510]}, "(0, 0, ζ)": {"ζ = 0": [0, 0, 0, 63, 63, 84, 89, 89, 105, 105, 145, 145, 251, 254, 289, 289, 291, 291, 358, 358, 359, 359, 515, 525], "ζ = 1/8*": [10, 10, 16, 61, 61, 82, 91, 91, 105, 105, 145, 145, 251, 254, 289, 289, 291, 291, 358, 358, 359, 359, 515, 525], "ζ = 1/4*": [21, 21, 32, 55, 55, 77, 93, 93, 104, 104, 145, 146, 252, 254, 289, 289, 290, 290, 358, 358, 359, 359, 517, 524], "ζ = 3/8*": [31, 31, 46, 48, 48, 69, 97, 97, 102, 102, 145, 146, 253, 254, 289, 289, 290, 290, 358, 358, 359, 359, 519, 523], "ζ = 1/2": [40, 40, 40, 40, 59, 59, 100, 100, 100, 100, 146, 146, 253, 253, 290, 290, 290, 290, 358, 358, 358, 358, 522, 522]}}, "density_of_states": {"bin_width_cm-1": 40, "percent_of_modes": [1, 12, 15, 16, 7, 6, 2, 17, 8, 8, 0, 0, 8, 0]}, "mean_frequency_cm-1": 229, "mean_frequency_by_element_cm-1": {"Eu": 107, "Co": 178, "O": 384, "S": 248}, "debye_temperature_of_the_mean_frequency_K": 440, "widest_gap_cm-1": 123, "branch_groups": [{"branches": 12, "range_cm-1": [0, 183], "kinetic_energy_percent": {"Eu": 48, "Co": 37, "S": 10}}, {"branches": 2, "range_cm-1": [226, 254], "kinetic_energy_percent": {"S": 70, "Co": 26}}, {"branches": 4, "range_cm-1": [285, 310], "kinetic_energy_percent": {"S": 81, "Co": 18}}, {"branches": 4, "range_cm-1": [346, 379], "kinetic_energy_percent": {"O": 93}}, {"branches": 2, "range_cm-1": [502, 525], "kinetic_energy_percent": {"O": 86, "Co": 14}}], "zero_point_energy_meV_per_atom": 42.6, "vibrational_free_energy_meV_per_atom": {"50 K": 42, "100 K": 39, "200 K": 23, "298 K": -2, "600 K": -120, "1000 K": -335}, "vibrational_entropy_J_per_K_mol_atoms": {"50 K": 3.0, "100 K": 9.2, "200 K": 20.4, "298 K": 28.8, "600 K": 45.0, "1000 K": 57.5}, "isochoric_heat_capacity_J_per_K_mol_atoms": {"50 K": 5.9, "100 K": 12.5, "200 K": 19.4, "298 K": 22.0, "600 K": 24.1, "1000 K": 24.6}, "isochoric_specific_heat_at_298_K_J_per_g_K": 0.34, "mean_on_site_force_constant_N_per_m": {"Eu": 132, "Co": 142, "O": 149, "S": 125}, "rms_displacement_along_one_axis_at_298_K_Å": {"Eu": 0.088, "Co": 0.09, "O": 0.091, "S": 0.087}, "rms_displacement_along_one_axis_at_0_K_Å": {"Eu": 0.036, "Co": 0.045, "O": 0.057, "S": 0.05}, "rms_displacement_by_axis_at_298_K_Å": {"Eu": {"c": 0.106, "perpendicular to c": 0.077}, "Co": {"c": 0.088, "perpendicular to c": 0.091}, "O": {"c": 0.089, "perpendicular to c": 0.092}, "S": {"c": 0.094, "perpendicular to c": 0.083}}}, "ground_state": {"method": "r²SCAN", "program": "dft", "energy_above_hull_meV_per_atom": 0, "magnetic_order": "ferrimagnetic"}, "notes_on_the_results": {"notes": ["The zone's boundary is listed only where a wave doubles the cell. The softest mode there has 66% of its kinetic energy on Eu and 18% on Co, and moves the atoms mostly perpendicular to c.", "It's calculated as a metal, without LO–TO splitting, so if the real crystal has a gap, the top of each band of modes may be too low.", "The remaining notes are on the crystal's structure and ground state.", "r²SCAN puts europium's filled 4f states too high, which often closes a gap, and then makes its magnetic order unreliable. In that functional the crystal's electrons nearly fill whole bands, so the real one may well be a semiconductor."]}, "run_times": {"this_property": ["r²SCAN single point, 29 runs (spin-polarised): from 19 s (8 atoms, 1,152 k-points) to 7.0 min (16 atoms, 576 k-points) on 16 vCPUs, summing to 91 min.", "phonopy, phonon spectrum and thermal properties from given force constants (8 atoms): 2 s on 4 vCPUs (AMD EPYC).", "phonopy, phonon density of states from given force constants (8 atoms): 2 s on 4 vCPUs (AMD EPYC).", "phonopy, phonon dispersion from given force constants (8 atoms): 2 s on 4 vCPUs (AMD EPYC).", "Together these used 24 vCPU-hours."]}}